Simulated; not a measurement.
{"material": "amorphous La₁O₀.₉₁N₀.₃₉ on InGaAs₂", "family": "amorphous insulators on silicon, germanium and other cubic channels", "design": {"channel": "InGaAs2", "host": "La", "guest": null, "share": 0.4, "nitrogen": 0.3}, "what": "band alignment of amorphous La₁O₀.₉₁N₀.₃₉ and InGaAs₂(001), as the mean of 10 stacks", "method": "A stack is periodic, with two abrupt interfaces on InGaAs₂(001), and has no native oxide, interlayer, hydrogen or fixed charge. Both of the channel's faces end in Ga and In. The insulator has just enough extra anions to take the electrons of the faces' cut bonds. The channel is an unstrained, ordered cell of eight atoms, and not a random alloy. The insulator was melted and quenched between the faces by the learned potential PET-MAD, with every mass set to 25 u, under restraints that keep the channel whole, its back bonds free of anions, the anions apart and the film unpolarised. Then r²SCAN relaxed it for up to about eight steps at one k-point, with the channel's inner planes held, and lined up the two sides by the potentials at their atoms. The insulator's edges are medians over 6 cells of the glass alone, which PET-MAD quenched and r²SCAN relaxed. They are from PBE0 with 1/ε∞ of exact exchange, in one snapshot of PET-MAD's zero-point and 300 K vibrations. The channel's edges are HSE06's at r²SCAN's lattice, with the valence edge raised as spin–orbit coupling raises r²SCAN's. The code is our DFT code, but for the channel's lattice and spin–orbit shift and the glass's ε∞, which are VASP's. The optical permittivity is from r²SCAN in VASP.", "check_against_measurements": {"summary": "This method failed its check, against internal photoemission from one group on 12 channels and photoemission from seven groups on silicon. Between channels, a change in the insulator's conduction edge over the channel's valence edge was 0.68 eV off (root mean square), where 0.5 was allowed and predicting no change gives 0.70. A change of insulator was 0.69 eV off for electrons, against 0.64, and 0.87 for holes, against 0.92. Without silica, both were about twice as far off as predicting no change. Against internal photoemission, the conduction edges of insulators other than silica lay 0.5 eV too low on silicon, on average, and 0.5 eV too high on germanium. Barriers for holes were 0.7 eV too high on average, and Al₂O₃'s and HfO₂'s on silicon 0.9 to 2.3 eV too high. Nine of the alloy channels weren't compared, SiGe among them. The channel's gap, which the barrier for electrons subtracts, is unchecked, as are the density, the permittivity and the bonds.", "properties": {}}, "caveats": ["The potential feels no long-range field, and it sets where the ions near the interface end up, and so the interface's dipole. Melting eight pairs again in r²SCAN moved their mean barriers by up to 0.7 eV, and the standard errors leave that out.", "A stack has a gap if r²SCAN gives it over 0.3 eV at its one k-point. The others are averaged in, and the mean is unsound if they are the majority.", "By our own rule, a cell is partly crystallised if its cations' strongest Bragg peak is over half a perfect crystal's. Glassy ones have 0.15 to 0.4 of it, and some lie between.", "The hybrid's gaps of these glasses can miss those of real films by about 2 eV either way. Silica's is 9.9 eV against a measured 8.9 (Afanas'ev and Stesmans, 2000)."], "percent_of_stacks_with_a_gap": 100.0, "channel_gap_ev": 0.52, "values": {"electron_barrier_ev": 1.502, "hole_barrier_ev": 0.777, "insulator_gap_ev": 2.799, "density_g_cm3": 5.761, "optical_permittivity": 4.998}, "standard_errors_of_sampling": {"electron_barrier_ev": 0.14, "hole_barrier_ev": 0.101, "insulator_gap_ev": 0.118, "density_g_cm3": 0.041, "optical_permittivity": 0.052}, "standard_deviation_between_stacks_ev": 0.306, "with_the_glass_edges_from": {"r2scan": {"electron_barrier_ev": 1.118, "hole_barrier_ev": 0.282}, "hse06": {"electron_barrier_ev": 1.345, "hole_barrier_ev": 0.735}, "dielectric_dependent_pbe0_at_rest": {"electron_barrier_ev": 1.551, "hole_barrier_ev": 0.905}}, "partly_crystallised_but_counted_with_the_rest": {"stacks": "1 of 10", "cells_of_the_glass": "2 of 6"}, "definitions": "The barrier for holes is the channel's valence edge less the insulator's, and that for electrons is the insulator's conduction edge less the channel's. By our own rule, the glass's valence edge passes over one filled level for every 20 anions, which in oxides usually puts it 0.2 to 0.7 eV under the highest, and with nitrogen can put it further. Its conduction edge passes over up to as many empty levels that are spread over fewer than ten atoms.", "run_times": ["r²SCAN and HSE06 on the channel's crystal in our DFT code (8 atoms): 279 s on 16 vCPUs (AMD EPYC).", "melt, quench and vibrations of the glass with PET-MAD, 6 runs (92 atoms): 809 to 1,671 s each on 4 vCPUs (AMD EPYC, Intel Xeon).", "r²SCAN relaxation of the glass in our DFT code, 6 runs (92 atoms): 412 to 1,314 s each on 16 vCPUs (AMD EPYC).", "levels of the glass in our DFT code, once with HSE06 and twice with dielectric-dependent PBE0, 6 runs (92 atoms): 327 to 481 s each on 16 vCPUs (AMD EPYC).", "melt and quench of the insulator on the channel with PET-MAD, 10 runs (225 atoms): 472 to 1,448 s each on 16 vCPUs (AMD EPYC, Intel Xeon).", "r²SCAN relaxation of the stack in our DFT code, 10 runs (225 atoms): 410 to 876 s each on 16 vCPUs (AMD EPYC, Intel Xeon)."]}